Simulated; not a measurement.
{"formula": "Ca3Ni2", "space_group": "R-3", "property": "optical response and colour of a metal", "method": {"name": "r²SCAN", "program": "dft", "known_error": "In our tests on 21 metals, its reflectance near 633 nm missed the measured one by 4 percentage points in the median, but by 19 to 28 in copper, TiN and AuAl₂, and in an earlier test by 38 in VN."}, "notes": ["The spectrum is that of independent particles, without local fields or spin–orbit coupling. The free electrons' damping isn't calculated, but taken as 0.1 eV. The transitions between bands are smeared by 0.1 eV, and their lifetimes, which would smooth peaks and dips, are left out.", "A reflectance is a flat surface's at normal incidence, and the colour is that of its mirror reflection in daylight. They and ε are means over polarisations. The film is free-standing and has that mean ε, and the sunlight is AM1.5G. The sphere is far smaller than the wavelength, and a value for a range is a mean over photon energy.", "The lowest plasmon is taken as the first energy at which ε₁ rises through zero with an ε₂ under 2, or under 5 if that zero is sharp. The strongest peak of energy loss can lie far higher. Over 8 eV ε₁ often grazes zero, so the plasmon can be many eV wide, and another zero could have counted. Its energy hasn't been tested against measurement."], "structure": {"cell": {"a": 8.919, "c": 16.074}, "sites": [["Ca", "3a", 0, 0, 0], ["Ca", "6c", 0, 0, 0.209], ["Ca", "18f", 0.0248, 0.2673, 0.594], ["Ni", "18f", 0.022, 0.5886, 0.5572]], "relaxed_in": "r²SCAN", "starting_structure": "a guess, made by putting other elements into another crystal's structure, and relaxing or resizing it with learned potentials"}, "values": {"unscreened_plasma_energy_of_free_electrons_eV": 2.25, "least_unscreened_plasma_energy_over_polarisations_eV": 1.95, "polarisation_of_plasmon_and_onset": "along c", "lowest_plasmon_eV": 9.91, "interband_onset_eV": null, "reflectance_percent": {"450 nm": 56, "550 nm": 53, "633 nm": 53, "650 nm": 54}, "permittivity_at_633_nm": {"ε1": -3.5, "ε2": 14}, "interband_ε2": {"0.5 eV": 61, "0.75 eV": 44, "1 eV": 31, "1.25 eV": 25, "1.5 eV": 19, "2 eV": 14, "3 eV": 7.7, "5 eV": 1.8}, "plasmonic_quality_−ε1/ε2_at_633_nm": 0.26, "colour_CIELAB": {"L*": 78, "a*": 1, "b*": -2, "C*": 2}, "sunlight_absorbed_by_an_opaque_piece_percent": 41, "daylight_through_a_10_nm_film_percent": 32, "width_of_hyperbolic_range_eV": 0.0, "absorption_of_a_small_sphere_in_water_um2_per_um3": {"400 to 700 nm": 24, "700 to 1350 nm": 6.8}, "mean_interband_ε2_from_800_to_2500_nm": 34}, "ground_state": {"method": "r²SCAN", "program": "dft", "energy_above_hull_meV_per_atom": 83, "magnetic_order": "none"}, "notes_on_the_results": {"notes": ["The free electrons' plasma energy is 2.25 eV (1.9 across c and 2.8 along c). The plasmon is given for light polarised along c, where the crystal conducts best. That polarisation's ε₁ first rises through zero at 0.95 eV, but with an ε₂ of 29 that is too damped to count as a plasmon. The lowest zero that is sharp, or has little loss, is the plasmon at 9.91 eV.", "Up to 8 eV, the mean ε₂ of the transitions between bands has a local peak of 2.2 at 6.2 eV. For light polarised along c, the ε₂ of the transitions between bands is already over 1 at 0.3 eV, the lowest energy that is looked at, so no onset is given. A clear window, in which it stays under 1 just above the plasmon, is looked for only where the plasmon lies under 5 eV.", "At 633 nm, depending on the polarisation, it reflects 52% across c and 55% along c, a contrast of 3 points.", "Between 0.5 and 5 eV, a small sphere of it in water absorbs with its most prominent peak at 4.64 eV, where its cross-section for each volume is 164 μm² per μm³ and ε is −2.4 + 2.3i for the polarisation that absorbs most. The sphere's plasmon needs ε₁ near −3.5 and a small ε₂.", "From 0.3 eV, the lowest energy that is looked at, to 0.61 eV, ε₁ is negative for one polarisation and positive for another, and that is the widest of several such stretches. But to count as hyperbolic it has to be larger in size than ε₂ in both, and no such range is 0.05 eV wide. Within that stretch it comes nearest at 0.48 eV, where ε is 6.3 + 66i across c and −31 + 70i along c.", "The remaining notes are on the crystal's structure and ground state.", "The crystal lies 83 meV per atom above another structure of this formula, one from our own calculations in space group C2/m."]}, "run_times": {"this_property": ["r²SCAN single point with independent-particle optics (15 atoms, 175 k-points, 278 bands, k·p interpolation between the k-points): 69 s on 16 vCPUs (Intel Xeon)."]}}